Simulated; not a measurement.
{"formula": "Ag2SbO4", "space_group": "P4_122", "property": "orbital make-up of the electronic states", "method": {"name": "r²SCAN, with Löwdin's projections of the states", "program": "our DFT code", "known_error": "In our tests on 61 crystals, our DFT code and VASP agreed within 0.05 eV on a centre and 1 point on a share nine times in ten, but another choice of orbitals often changes a share by 10 to 60% of itself, and typically moves a centre by 0.1 eV, or by 0.3 for an early metal's d and 0.7 for a metal's p."}, "notes": ["Our DFT code projects the states on free atoms' orbitals, made orthogonal by Löwdin's method, and our own script averages over energy, so counts and shares are approximate.", "A shell's centre is the mean energy of the middle 80% of its filled states, over all its element's atoms, and its marks are the means around their 10% and 90% points. Its count includes its share of the bonds, so a formally empty shell has one too.", "What a shell has below the lowest energy that is counted, as in the 2s bands of N, O and F, is left out, so its count can be short.", "Energies are from the valence-band top, and states are counted down to −12 eV, or −17 for Sb 5s. A shell may have gaps between its marks, so its centre is a mean and needn't be a level. Weight in a distant band can pull a mark far out, and the centre too.", "The shares of the highest filled and the lowest empty state are means over any states that are degenerate with them. Those within 0.3 eV can differ, since a flatter band nearby can outweigh that state.", "The rest of the states lies in shells that aren't named, such as most elements' outer s, or in no orbital, as between the atoms. Most metals' empty p shells aren't projected on, so their neighbours' counts and shares take in part of that weight.", "These states are calculated without spin–orbit coupling, which would split Sb 5p.", "The remaining notes are on the crystal's structure and ground state.", "r²SCAN can choose the wrong magnetic order, or give one to a crystal that really has none."], "caution": "The crystal's structure or ground state is in some doubt; see the notes after the results.", "structure": {"cell": {"a": 6.739, "c": 8.661}, "sites": [["Ag", "4a", 0, 0.2683, 0], ["Ag", "4c", 0.2158, 0.2158, 0.375], ["Sb", "4b", 0.5, 0.2676, 0], ["O", "8d", 0.066, 0.2869, 0.7539], ["O", "8d", 0.2907, 0.487, 0.9798]], "relaxed_in": "r²SCAN", "starting_structure": "a calculated one from the Alexandria database"}, "values": {"filled_shells": {"Ag 4d": {"electrons_per_atom": 9.7, "centre_eV": -2.42, "lower_mark_eV": -4.6, "upper_mark_eV": -0.8}, "Sb 5s": {"electrons_per_atom": 0.7, "centre_eV": -8.96, "lower_mark_eV": -9.8, "upper_mark_eV": -6.7}, "Sb 5p": {"electrons_per_atom": 1.1, "centre_eV": -5.7, "lower_mark_eV": -6.5, "upper_mark_eV": -2.8}, "O 2p": {"electrons_per_atom": 5.0, "centre_eV": -3.67, "lower_mark_eV": -6.6, "upper_mark_eV": -0.9}}, "shares_within_0.3_eV_of_the_valence_band_top_percent": {"O 2p": 53, "Ag 4d": 44, "the rest": 2}, "shares_within_0.3_eV_of_the_conduction_band_bottom_percent": {"O 2p": 49, "Ag 4d": 45, "Sb 5p": 1, "the rest": 5}, "shares_of_the_highest_filled_state_percent": {"O 2p": 55, "Ag 4d": 44, "the rest": 2}, "shares_of_the_lowest_empty_state_percent": {"O 2p": 48, "Ag 4d": 45, "Sb 5p": 1, "the rest": 6}}, "ground_state": {"method": "r²SCAN", "program": "our DFT code", "energy_above_hull_meV_per_atom": 78, "magnetic_order": "antiferromagnetic"}, "notes_on_the_results": {"notes": ["The remaining notes are on the crystal's structure and ground state.", "The ground state's band edges weren't searched for again with spin–orbit coupling, so its gap with that may be too wide.", "Without a U, the gap in r²SCAN of a compound with moments on an open d shell can be several times too narrow."]}, "run_times": {"this_property": ["Our DFT code, r²SCAN single point with density of states (56 atoms, 36 k-points, 252-point k-mesh for the density of states, spin-polarised): 5.8 min on 16 vCPUs (AMD EPYC)."]}}